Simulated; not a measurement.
{"formula": "MgCd4S5", "space_group": "R3m", "property": "point defect", "of": {"defect": "Al on Mg's site"}, "method": {"name": "HSE06 supercell at one k-point, with the atoms held where r²SCAN+rVV10 left them after a search in PBEsol, and corrected for its size", "program": "VASP 6.6.1, with our DFT code for the band gap and the permittivities, and pydefect 0.10.1 for the correction", "known_error": "Twenty donors' levels were 0.13 eV from measured ones on average, but the eight deeper than 0.1 eV were 0.3 off and the worst 1.2."}, "notes": ["Charges from +1 to −1 were calculated, in a supercell of 70 atoms whose images lie 10.9 Å apart. There, at one mean-value k-point, away from Γ, VASP relaxed nine defect structures with PBEsol, and then, with r²SCAN+rVV10, the best at each charge that the defect held. A relaxation stops, often at its first step in the second functional, once it is predicted to gain under 4 meV more in the first or 8 meV in the second, and that gain is counted. One that runs out of steps may have up to 50 meV left. The size correction (after Kumagai and Oba) uses a static permittivity of 8.2 to 8.3 by axis.", "Only the nearest neighbours are listed, so longer bonds may be left out.", "A shallow level's depth isn't the hybrid's own, since the model takes its mass and permittivity from the study in r²SCAN.", "The remaining notes are on the crystal's structure and ground state.", "The gap in r²SCAN+rVV10 is typically 20 to 30% too narrow, by our tests."], "caution": "Some of these results are doubtful; see the notes after them.", "structure": {"cell": {"a": 4.108, "c": 50.325}, "sites": [["Mg", "3a", 0, 0, 0], ["Cd", "3a", 0, 0, 0.2], ["Cd", "3a", 0, 0, 0.398], ["Cd", "3a", 0, 0, 0.6008], ["Cd", "3a", 0, 0, 0.7991], ["S", "3a", 0, 0, 0.1497], ["S", "3a", 0, 0, 0.3476], ["S", "3a", 0, 0, 0.5506], ["S", "3a", 0, 0, 0.7488], ["S", "3a", 0, 0, 0.9515]], "relaxed_in": "r²SCAN+rVV10", "starting_structure": "a calculated one from the Alexandria database"}, "values": {"host_band_gap_eV": 2.39, "stable_charges": [1, 0], "transition_levels": [{"charges": "+1/0", "above_valence_band_eV": 2.35, "below_conduction_band_eV": 0.04, "kind": "shallow donor"}]}, "ground_state": {"method": "r²SCAN+rVV10", "program": "our DFT code", "energy_above_hull_meV_per_atom": 16, "magnetic_order": "none"}, "notes_on_the_results": {"notes": ["VASP then ran HSE06 on two of the defect's structures and on the perfect cell, with the atoms held. Those are the states that were stable in r²SCAN or might become so, and the hybrid hasn't tested any other charge. The valence-band top is the perfect cell's highest level, moved by r²SCAN's step from its k-point to the true top, and the gap of 2.4 eV is HSE06's by our DFT code.", "As the Fermi level rises through the gap, the defect's charge goes from +1 to 0. (+1/0) is shallow: no deeper state of its electron was found, and a hydrogen-like model with a calculated band mass of 0.19 free-electron masses binds it by roughly 0.038 eV. No negative state was found to be stable in the gap.", "Counting from the valence-band top, the study from r²SCAN+rVV10's energies, in the same gap, has (+1/0) shallow, about 0.038 eV from the conduction-band bottom by a hydrogen-like model.", "At a charge of +1, it has 4 S at 2.26 to 2.31 Å, where Mg had 4 S at 2.44 to 2.48 Å.", "In HSE06 some of the charge is in a band at a charge of 0, so that state is left out.", "At a charge of −1 the extra electrons spread widely from each of the search's usual starting structures that settled in PBEsol, whose conduction band lies too low. So four distorted starting structures were relaxed again at a k-point where that band lies 0.56 eV higher. The lowest structure that kept those electrons localised was relaxed in r²SCAN+rVV10 at the usual k-point, and kept them there too.", "These further numbers aren't settled. A state at a charge of 0 isn't counted, since some of the charge is in a band. If it is counted, then by HSE06's own states, at +1 and 0, (+1/0) lies 0.66 eV inside the conduction band. The energy of so spread an electron depends on the cell. At its one k-point, the perfect crystal's lowest empty level lies 0.90 eV above the conduction-band bottom, and the electron gains up to 0.08 eV by exchange with itself."]}, "run_times": {"this_property": ["Our DFT code, r²SCAN single point, 2 runs (10 atoms): 7 s (49 k-points) and 14 s (196 k-points) on 4 vCPUs (AMD EPYC).", "Our DFT code, r²SCAN single point with band energies, 3 runs (10 atoms): from 8 s (49 k-points, bands at 3 k-points) to 14 s (49 k-points, bands at 28 k-points) on 4 vCPUs (AMD EPYC), summing to 35 s.", "Our DFT code, HSE06 single point (10 atoms, 49 k-points): 30 s on 16 vCPUs (AMD EPYC).", "Our DFT code, r²SCAN DFPT Γ-point phonons, permittivity and Born charges with their ground state (10 atoms, 100 k-points, further k-points of its own for the field's response): 67 s on 16 vCPUs (AMD EPYC).", "pydefect, finite-size charge corrections, 10 runs: 2 to 3 s each on 4 vCPUs, summing to 22 s.", "Its runs, timed or not, include those on the perfect crystal, and the semilocal search for the defect's structures."]}}